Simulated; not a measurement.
{"formula": "Fe11O12", "space_group": "P-1", "property": "band gap", "method": {"name": "HSE06, without phonons or spin–orbit coupling", "program": "dft", "known_error": "In our tests on 44 magnetic insulators of 3d metals, HSE06 missed the measured gap, mostly an edge of absorption, by 0.7 eV on average, and was usually too wide."}, "notes": ["Those differ slightly, which adds to the error of any difference between the runs, and can by itself fail a check.", "The remaining notes are on the crystal's structure and ground state.", "r²SCAN+U can choose the wrong magnetic order, or give one to a crystal that really has none."], "caution": "The crystal's structure or ground state is in some doubt; see the notes after the results.", "structure": {"cell": {"a": 6.153, "b": 6.776, "c": 6.714, "alpha": 72.2, "beta": 63.88, "gamma": 76.33}, "sites": [["Fe", "1a", 0, 0, 0], ["Fe", "2i", 0.0908, 0.3165, 0.1711], ["Fe", "2i", 0.1719, 0.6724, 0.3316], ["Fe", "2i", 0.2678, 0.9974, 0.4784], ["Fe", "2i", 0.3375, 0.3247, 0.6823], ["Fe", "2i", 0.4074, 0.6807, 0.8423], ["O", "2i", 0.0568, 0.6566, 0.0777], ["O", "2i", 0.0848, 0.9947, 0.2646], ["O", "2i", 0.2276, 0.3453, 0.4137], ["O", "2i", 0.2946, 0.6639, 0.5949], ["O", "2i", 0.3824, 0.9866, 0.7466], ["O", "2i", 0.4549, 0.358, 0.9158]], "relaxed_in": "r²SCAN+U (U = 2.5 eV on Fe)", "starting_structure": "a calculated one from the Materials Project"}, "values": {"band_gap_eV": 1.83, "gap_type": null, "least_direct_gap_eV": null, "sizes_of_the_largest_moments_within_atomic_spheres_μB": {"Fe": 3.92, "O": 0.13}}, "ground_state": {"method": "r²SCAN+U", "program": "dft", "energy_above_hull_meV_per_atom": 40, "band_gap_eV": 1.35, "magnetic_order": "antiferromagnetic"}, "notes_on_the_results": {"notes": ["Whether the gap is direct is left open, since the calculated cell, of 46 atoms, is nearly 24 copies of a smaller one, whose bands it folds together.", "The remaining notes are on the crystal's structure and ground state.", "The lowest calculated mixture of competing phases rests on the fitted energy of Fe, with which that metal's compounds are usually off by 0.1 eV for each of its atoms, and seldom by over 0.3. Alloys and other metal-rich compounds of Fe are left out in r²SCAN+U, and one of them might lower the mixture."]}, "run_times": {"this_property": ["HSE06 single point with band energies (46 atoms, 18 k-points, bands at 7 k-points, spin-polarised): 3.7 min on 32 vCPUs (AMD EPYC).", "PBEsol+U single point, 2 runs (46 atoms, 9 k-points, spin-polarised): 16 to 40 s each on 4 vCPUs (AMD EPYC).", "PBEsol+U search for the lowest filling of the orbitals (46 atoms, 9 k-points, spin-polarised, light settings): 2.7 min on 16 vCPUs (AMD EPYC).", "HSE06 single point with band energies (46 atoms, 18 k-points, bands at 7 k-points, spin-polarised): 31 min on 32 vCPUs (AMD EPYC).", "Together these used 19 vCPU-hours."]}}